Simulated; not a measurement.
{"formula": "MoO3", "space_group": "Cmcm", "property": "phonon spectrum", "method": {"name": "harmonic phonons by finite displacements in r²SCAN+rVV10", "program": "Our DFT code for the forces and phonopy 4.13 for the interpolation, with our own scripts for the force constants and sums", "known_error": "In our tests of r²SCAN, 11 of 136 crystals with a measured structure had an imaginary mode, and in 7 crystals whose lowest mode was at 20i to 73i cm⁻¹, VASP's lay within 9 cm⁻¹ of it."}, "notes": ["The force constants are from frozen waves at 12 distinct wavevectors, on a superlattice that is at least 10 Å across.", "The LO–TO splitting is from Born charges and ε∞ found by perturbation theory in our DFT code with r²SCAN.", "The optical frequencies at Γ are without the shift of the longitudinal modes.", "The zone's boundary is listed only where a wave doubles the cell.", "The dispersion's lines are in the reciprocal axes of the conventional cell, and run from Γ up to the wave that doubles the primitive cell. A point with * is interpolated, which is least sure for the lowest branches, and can make a real mode imaginary. At ζ = 0 the longitudinal modes have their shift for that direction.", "A negative frequency is an imaginary one.", "Wavevectors q are in the reciprocal axes of the conventional cell. After ≡ comes the shortest equivalent one."], "caution": "Some of these results are doubtful; see the notes after them.", "values": {"has_imaginary_modes": true, "most_imaginary_frequency_cm-1": -289, "most_imaginary_at": "Γ", "highest_frequency_cm-1": 1071, "optical_frequencies_at_gamma_cm-1": [-289, -241, -174, -119, 131, 138, 143, 219, 268, 292, 297, 319, 320, 385, 456, 514, 534, 544, 608, 1011, 1059], "highest_longitudinal_frequency_at_gamma_cm-1": 1071, "frequencies_at_zone_boundary_cm-1": {"q = (1, 0, 0) ≡ (0, 1, 0)": [-287, -242, -172, -128, 46, 57, 61, 103, 128, 137, 221, 268, 291, 297, 319, 324, 456, 459, 512, 534, 546, 607, 1062, 1068], "q = (0, 0, 1/2)": [-143, -143, 111, 111, 164, 164, 249, 249, 280, 280, 324, 324, 353, 353, 377, 377, 427, 427, 454, 454, 817, 817, 1029, 1029], "q = (1, 0, 1/2) ≡ (0, 1, 1/2)": [-143, -143, 109, 109, 163, 163, 250, 250, 281, 281, 325, 325, 352, 352, 376, 376, 426, 426, 454, 454, 815, 815, 1031, 1031], "q = (1/2, 1/2, 0)": [-35, 44, 103, 131, 146, 150, 252, 252, 303, 312, 321, 334, 345, 379, 387, 419, 422, 462, 476, 563, 873, 895, 1029, 1045], "q = (1/2, 1/2, 1/2)": [66, 66, 107, 107, 119, 119, 186, 186, 218, 218, 343, 343, 387, 387, 397, 397, 414, 414, 467, 467, 920, 920, 1034, 1034]}, "dispersion_cm-1": {"(ζ, 0, 0)": {"ζ = 0": [-241, -174, -119, 0, 0, 0, 131, 138, 143, 219, 268, 292, 297, 319, 320, 385, 396, 456, 514, 534, 608, 902, 1011, 1059], "ζ = 1/4*": [-63, 31, 31, 124, 151, 177, 186, 228, 242, 259, 279, 280, 299, 346, 348, 376, 407, 451, 512, 590, 736, 919, 1014, 1055], "ζ = 1/2": [-35, 44, 103, 132, 143, 152, 252, 252, 303, 312, 321, 334, 345, 379, 387, 420, 422, 462, 476, 562, 873, 895, 1029, 1045], "ζ = 3/4*": [-48, -39, -14, 133, 154, 176, 179, 228, 242, 261, 277, 279, 293, 346, 358, 378, 393, 451, 511, 589, 781, 818, 1046, 1054], "ζ = 1": [-287, -242, -172, -128, 46, 57, 61, 103, 128, 137, 221, 268, 291, 297, 319, 324, 456, 459, 512, 534, 546, 607, 1062, 1068]}, "(0, ζ, 0)": {"ζ = 0": [-289, -241, -174, -119, 0, 0, 0, 131, 138, 143, 219, 268, 292, 297, 320, 320, 456, 459, 514, 534, 544, 608, 1059, 1071], "ζ = 1/4*": [-289, -241, -173, -120, 16, 19, 22, 128, 137, 142, 220, 268, 292, 297, 320, 320, 456, 458, 514, 534, 545, 608, 1059, 1070], "ζ = 1/2": [-288, -241, -172, -123, 31, 37, 41, 120, 133, 140, 220, 268, 292, 297, 319, 322, 456, 458, 513, 534, 545, 608, 1060, 1069], "ζ = 3/4*": [-287, -242, -172, -126, 42, 53, 53, 109, 130, 138, 220, 268, 291, 297, 319, 324, 456, 459, 512, 534, 546, 607, 1061, 1069], "ζ = 1": [-287, -242, -172, -128, 46, 57, 61, 103, 128, 137, 221, 268, 291, 297, 319, 324, 456, 459, 512, 534, 546, 607, 1062, 1068]}, "(0, 0, ζ)": {"ζ = 0": [-289, -241, -119, 0, 0, 0, 131, 138, 143, 197, 268, 292, 297, 319, 320, 350, 385, 456, 514, 544, 608, 842, 1011, 1059], "ζ = 1/8*": [-267, -206, -32, 81, 99, 139, 142, 149, 157, 207, 272, 281, 297, 319, 325, 358, 377, 450, 520, 546, 650, 852, 1013, 1057], "ζ = 1/4*": [-209, -140, 72, 127, 139, 154, 167, 203, 242, 257, 284, 293, 303, 317, 336, 368, 376, 443, 517, 538, 726, 862, 1017, 1050], "ζ = 3/8*": [-155, -130, 101, 119, 164, 164, 199, 257, 271, 273, 310, 313, 328, 333, 357, 386, 390, 440, 482, 501, 782, 847, 1022, 1039], "ζ = 1/2": [-143, -143, 111, 111, 164, 164, 249, 249, 280, 280, 324, 324, 353, 353, 377, 377, 427, 427, 454, 454, 817, 817, 1029, 1029]}}, "density_of_states": {"bin_width_cm-1": 100, "percent_of_modes": [6, 20, 14, 22, 14, 4, 1, 1, 5, 2, 8], "percent_imaginary": 3.8}, "mean_frequency_cm-1": null, "zero_point_energy_meV_per_atom": null, "vibrational_entropy_J_per_K_mol_atoms": null, "isochoric_heat_capacity_J_per_K_mol_atoms": null}, "measured": ["Measured on MoO3 (Pnma): highest zone-centre phonon 996 cm⁻¹ (298 K, b_u Mo-O stretch, infrared).", "Measured on MoO3 (Pnma): highest zone-centre phonon 1004 cm⁻¹ (298 K, b_u Mo-O1 stretch, infrared spectroscopy)."], "structure": {"cell": {"a": 3.744, "b": 14.083, "c": 3.725}, "sites": [["Mo", "4c", 0, 0.1058, 0.25], ["O", "4c", 0, 0.2239, 0.25], ["O", "4c", 0, 0.5847, 0.25], ["O", "4c", 0, 0.931, 0.25]], "relaxed_in": "r²SCAN+rVV10", "starting_structure": "a calculated one from the Materials Project"}, "ground_state": {"method": "r²SCAN+rVV10", "program": "our DFT code", "energy_above_hull_meV_per_atom": 47, "magnetic_order": "none"}, "notes_on_the_results": {"notes": ["There are imaginary modes at 10 of the 12 wavevectors that were calculated. The lowest calculated mode is 289i cm⁻¹ at Γ. It has 70% of its kinetic energy on O and 30% on Mo, and moves the atoms mostly along a. O moves furthest. So the crystal would distort at 0 K.", "The sums over the modes don't count as values, since they need every mode to be real. With every imaginary mode, which is 3.8% of all, taken as a real one of the same size, the sums over the zone give a mean frequency of 387 cm⁻¹, a zero-point energy of 72.1 meV per atom, and at 298 K an entropy of 20.0 and a heat capacity of 18.5 J/(K·mol of atoms). The lowest gap in the spectrum runs from 929 to 1011 cm⁻¹.", "The remaining notes are on the crystal's structure and ground state.", "The crystal lies 47 meV per atom above another structure of this formula, in space group P2_1/c.", "In r²SCAN+rVV10, a gap as narrow as this crystal's is often half the real one, or less."]}, "run_times": {"this_property": ["Our DFT code, r²SCAN+rVV10 single point (8 atoms, 768 k-points): 14 s on 4 vCPUs (AMD EPYC).", "Our DFT code, r²SCAN+rVV10 single point, 73 runs: from 12 s (8 atoms, 768 k-points) to 74 s (32 atoms, 192 k-points) on 16 vCPUs (AMD EPYC), summing to 49 min.", "Our DFT code, r²SCAN DFPT permittivity and Born charges with their ground state (8 atoms, 280 k-points, 1,620-point k-mesh for the density and further k-points of its own for the field's response): 44 s on 16 vCPUs (AMD EPYC).", "phonopy, phonon spectrum and thermal properties from given force constants (8 atoms): 4 s on 4 vCPUs (AMD EPYC).", "phonopy, phonon density of states from given force constants (8 atoms): 3 s on 4 vCPUs (AMD EPYC).", "phonopy, phonon dispersion from given force constants (8 atoms): 2 s on 4 vCPUs (AMD EPYC).", "Together these used 13 vCPU-hours."]}}